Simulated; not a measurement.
{"formula": "HfSiO4", "space_group": "I4_1/amd", "property": "a dopant's or impurity's charge states, levels and formation energy", "of": {"defect": "interstitial Na"}, "series": ["Guests between the atoms in HfSiO4 (I4_1/amd)", "Na between the atoms in different crystals"], "results": {"r²SCAN": {"method": {"name": "r²SCAN supercell at one k-point, searched from several starting structures in PBEsol, corrected for its size, and set against HSE06's band edges, with the energies of the states that are stable or nearly so from a larger supercell of 252 atoms", "program": "VASP 6.6.1 for the supercells and the alignment of the band edges, and our DFT code for the host's permittivities, gap in HSE06 and competing phases, with our own scripts for the search, the relaxations and the size correction", "known_error": "As it's run here, against 10 measured levels of interstitials (all in Si or Ge), this method was 0.08 eV off on average, or 7% of the gap (18% at worst), where guessing mid-gap is 27% off. Any that it didn't find in the gap (2) count as at its edge. That passed our mark. The tests of the method as it's run here weren't blind: the calculation, and our rules for which values count, were refined after results on those cases had been seen, though nothing was fitted to them. Formation energies were checked only for 8 interstitial 3d metals in Si, and were 0.43 eV (16%) from measured ones on average, and mostly too low.", "formation_energies": "They are VASP's, all raised by 0.03 eV, which is our DFT code's difference from it on single points at a charge of +1, each with its own elements. That is because VASP's PAW files here are lighter. At a charge of −1 the shifted energy still lies about 0.12 eV below our DFT code's."}, "values": {"host_band_gap_in_HSE06_eV": 7.25, "stable_charges": [1], "further_charges_may_be_stable": true, "transition_levels": [], "formation_energy_with_fermi_level_at_valence_band_top_eV": {"+1": -1.3}, "formation_energy_with_fermi_level_in_mid_gap_eV": 2.32, "growth_for_these_energies": {"favours_the_defect": "most", "chemical_potentials_from_elements_at_0_K_eV": {"Na": -0.84}, "in_equilibrium_with": ["elemental Si", "solid Na₂HfSi₂O₇", "solid HfO₂ from the Materials Project"]}}, "bader_charges": {"method": "Bader's partition of r²SCAN's density in our DFT code, on VASP's structures and spins, in units of e. They are usually much smaller than formal charges.", "by_the_cell's_charge": {"+1": {"guest": 0.83, "nearest_neighbours": [{"element": "O", "count": 6, "mean_charge": -1.55, "in_the_perfect_crystal": -1.53}]}, "−1": {"guest": 0.84, "nearest_neighbours": [{"element": "O", "count": 4, "mean_charge": -1.49, "in_the_perfect_crystal": -1.53}]}}}, "second_code": {"method": "Our DFT code repeated the stable states in r²SCAN as single points on VASP's structures and spins, with its own PAW files and its own energies of the elements. It then searched each for a lower electronic state, with the spin free and the atoms held. The structures, the band edges, any change in a larger supercell and any hydrogen-like estimate are taken from the first calculation, so those aren't checked.", "formation_energy_from_the_elements_in_mid_gap": {"VASP_eV": 1.46, "dft_eV": 1.48, "difference_as_percent": 1.7}, "search_by_charge": {"+1": "It found no state more than 0.05 eV lower.", "−1": "It found no state more than 0.05 eV lower."}}}, "HSE06": {"method": {"name": "HSE06 supercell at one k-point, with the atoms relaxed from where r²SCAN left them after a search in PBEsol, and corrected for its size, with r²SCAN's changes of energy in a larger supercell of 252 atoms", "program": "Our DFT code, after the semilocal runs in VASP 6.6.1, with our own scripts for the search, the relaxations and the size correction", "known_error": "As it's run here, against 9 measured levels of interstitials (all in Si or Ge), this method was 0.13 eV off on average, or 12% of the gap (28% at worst), where guessing mid-gap is 26% off. Any that it didn't find in the gap (2) count as at its edge. That missed our pass mark, since it lacked over a fifth of the levels. It gave no value for 1 more. The tests of the method as it's run here weren't blind: the calculation, and our rules for which values count, were refined after results on those cases had been seen, though nothing was fitted to them."}, "values": {"host_band_gap_eV": 7.25, "stable_charges": [1], "further_charges_may_be_stable": true, "transition_levels": []}}, "DD-RSH-CAM": {"method": {"name": "DD-RSH-CAM supercell at one k-point, with the atoms relaxed from where r²SCAN left them after a search in PBEsol, and corrected for its size, with r²SCAN's changes of energy in a larger supercell of 252 atoms", "program": "Our DFT code, after the semilocal runs in VASP 6.6.1, with our own scripts for the search, the relaxations and the size correction", "known_error": "As it's run here, against 9 measured levels of interstitials (all in Si or Ge), this method was 0.23 eV off on average, or 20% of the gap (54% at worst), and mostly too high, where guessing mid-gap is 26% off. Any that it didn't find in the gap (2) count as at its edge. That missed our pass mark, since it lacked over a fifth of the levels. It gave no value for 1 more. The tests of the method as it's run here weren't blind: the calculation, and our rules for which values count, were refined after results on those cases had been seen, though nothing was fitted to them."}, "values": {"host_band_gap_eV": 8.89, "stable_charges": [1], "further_charges_may_be_stable": true, "transition_levels": []}}}, "agreement": "The functionals r²SCAN, HSE06 and DD-RSH-CAM agree that this defect can turn positive (a donor level), and that it is stable at a charge of +1. A level counts here however deep it is, and needn't dope the crystal. Further charges may be stable in each. These results aren't independent: the hybrids start from r²SCAN's structures and spins, or from each other's, and try no other charge, and r²SCAN takes HSE06's band edges.", "formation_energy_from_the_elements_in_mid_gap": {"about": "The guest comes from its element at 0 K, and any atom that it replaces returns to its own, so no compound limits their chemical potentials. The Fermi level is in the middle of HSE06's gap, and each method has its own lowest charge there. The elements have r²SCAN's structures and magnetic orders in each method, but for weak moments and moves worth under 0.05 eV, and any change that r²SCAN found in a larger supercell is added in each. Unless it's noted otherwise, the r²SCAN and rev-vdW-DF2 values are VASP's, shifted by our DFT code's difference from it on single points in r²SCAN. The HSE06 value comes from the same code and supercells as its levels, with no dispersion forces. The rev-vdW-DF2 value comes from single points in VASP on r²SCAN's structures and spins, at each charge within 0.5 eV of the lowest in r²SCAN. HSE06's and rev-vdW-DF2's formation energies haven't been checked against measurements.", "r²SCAN": {"program": "VASP, shifted towards our DFT code", "charge": 1, "energy_eV": 1.48}, "HSE06": {"program": "our DFT code", "charge": 1, "energy_eV": 1.7, "by_charge_with_fermi_level_at_valence_band_top_eV": {"+1": -1.92}}, "rev-vdW-DF2": {"program": "VASP, shifted towards our DFT code", "charge": 1, "energy_eV": 1.7}, "agreement": {"on_the_sign": "they agree", "spread_eV": 0.22, "spread_as_percent_of_the_mean_size": 14}}, "explaining_quantities": {"about": "These are for the first supercell, and the charges that came out stable, except those whose energy is only an estimate. Each functional relaxes from the last one's structure, and stops once it's predicted to gain under 8 meV more (16 in r²SCAN, after its first step), so distances may be a few hundredths of an Å off its own minimum, or still the last one's. One k-point can split bonds that should be equal, by as much as 6% for a soft centre in a narrow gap, and so a splitting of that size doesn't show a real distortion. A guest's move off its site may be false too. Orbitals are Kohn–Sham ones at the supercell's one k-point, which misses the band edges, and count from that functional's own valence-band top with no correction for the cell's charge, so they aren't transition levels. The nearest atoms needn't all be bonded.", "host_band_edges_on_r²SCAN's_structure_with_the_mean_potentials_aligned": {"r²SCAN": {"valence_band_top_eV": 0.0, "conduction_band_bottom_eV": 5.95}, "HSE06": {"valence_band_top_eV": -0.82, "conduction_band_bottom_eV": 6.43}}, "host_static_permittivity_in_r²SCAN_principal_values": [11.6, 11.6, 11.6], "r²SCAN": {"moments_and_shares": "within VASP's atomic spheres", "by_charge": {"+1": {"nearest_atoms_Å": {"O": [2.0, 2.01, 2.16, 2.17, 2.24, 2.26], "Si": [2.48, 2.48]}, "largest_move_of_a_host_atom_Å": 0.32, "the_cell's_moment_μB": 0, "highest_filled_orbital": {"eV": -0.08, "percent_on_the_guest": 0}, "lowest_empty_orbital": {"eV": 5.66, "percent_on_the_guest": 0}}, "-1": {"is_settled": false, "nearest_atoms_Å": {"O": [1.99, 2.04, 2.07, 2.24, 2.46]}, "largest_move_of_a_host_atom_Å": 1.16, "the_cell's_moment_μB": 0, "highest_filled_orbital": {"eV": 2.72, "percent_on_the_guest": 0}, "lowest_empty_orbital": {"eV": 5.78, "percent_on_the_guest": 0}}}}, "HSE06": {"moments_and_shares": "Hirshfeld's and Voronoi's, in our DFT code", "by_charge": {"+1": {"nearest_atoms_Å": {"O": [2.0, 2.0, 2.17, 2.17, 2.24, 2.26], "Si": [2.48, 2.48]}, "largest_move_of_a_host_atom_Å": 0.31, "the_cell's_moment_μB": 0, "highest_filled_orbital": {"eV": -0.08, "percent_on_the_guest": 0}, "lowest_empty_orbital": {"eV": 6.95, "percent_on_the_guest": 3}}, "-1": {"is_settled": false, "nearest_atoms_Å": {"O": [1.99, 2.03, 2.07, 2.25, 2.46]}, "largest_move_of_a_host_atom_Å": 1.17, "the_cell's_moment_μB": 0, "highest_filled_orbital": {"eV": 3.07, "percent_on_the_guest": 0}, "lowest_empty_orbital": {"eV": 7.07, "percent_on_the_guest": 1}}}}, "DD-RSH-CAM": {"moments_and_shares": "Hirshfeld's and Voronoi's, in our DFT code", "by_charge": {"+1": {"nearest_atoms_Å": {"O": [1.98, 1.98, 2.16, 2.17, 2.24, 2.26]}, "largest_move_of_a_host_atom_Å": 0.29, "the_cell's_moment_μB": 0, "highest_filled_orbital": {"eV": -0.08, "percent_on_the_guest": 0}, "lowest_empty_orbital": {"eV": 8.61, "percent_on_the_guest": 3}}, "-1": {"is_settled": false, "nearest_atoms_Å": {"O": [1.98, 2.02, 2.06, 2.24]}, "largest_move_of_a_host_atom_Å": 1.17, "the_cell's_moment_μB": 0, "highest_filled_orbital": {"eV": 3.55, "percent_on_the_guest": 0}, "lowest_empty_orbital": {"eV": 8.72, "percent_on_the_guest": 1}}}}}, "structure": {"host": {"relaxed_in": "r²SCAN", "relaxed_by": "our DFT code", "origin_choice": 2, "cell": {"a": 6.581, "c": 5.971}, "sites": [["Hf", "4a", 0, 0.75, 0.125], ["Si", "4b", 0, 0.25, 0.375], ["O", "16h", 0, 0.0654, 0.1948]], "starting_structure": "a measured one from the Crystallography Open Database"}, "defect_in_r²SCAN": {"supercell_vectors_Å": [[6.581, -6.581, 5.971], [6.581, 6.581, 5.971], [-6.581, -6.581, 5.971]], "the_16_nearest_atoms_from_the_guest_by_charge_Å": {"+1": [["O", 1.96, 0.29, 0.3], ["O", -1.96, 0.29, -0.34], ["O", -0.42, -1.8, 1.12], ["O", 0.43, -1.79, -1.16], ["O", -0.46, 1.41, 1.68], ["O", 0.45, 1.4, -1.71], ["Si", -1.8, 1.54, 0.73], ["Si", 1.8, 1.53, -0.77], ["Hf", 1.76, -1.92, 0.75], ["Hf", -1.76, -1.92, -0.8], ["O", 1.65, -0.61, 2.6], ["Hf", 1.69, 1.48, 2.22], ["O", -1.65, -0.61, -2.64], ["Hf", -1.68, 1.48, -2.26], ["O", 1.71, 2.71, 0.33], ["O", -1.71, 2.71, -0.37]], "-1, not settled": [["O", 1.8, 0.15, 0.85], ["O", 0.06, -1.17, -1.66], ["O", -2.07, 0.1, 0.05], ["O", 0.21, 2.1, -0.76], ["O", -0.7, -1.03, 2.12], ["Si", -2.01, -1.14, 1.12], ["O", -0.63, 2.08, 1.51], ["Si", 2.48, -1.19, 0.08], ["O", 1.43, -2.27, 0.78], ["Hf", 1.5, 2.23, 1.17], ["Hf", -1.87, -1.16, -1.97], ["Hf", -1.94, 2.21, -0.39], ["O", -1.93, -2.35, 0.05], ["O", -1.92, 0.96, -2.28], ["Si", 1.43, 2.19, -1.85], ["O", 2.65, -1.11, -1.53]]}}}, "notes": {"on all the methods": ["Charges from +1 to −1 were calculated, in a supercell of 96 atoms whose images lie 11.1 Å apart. There, at one mean-value k-point, away from Γ, VASP relaxed 46 defect structures with PBEsol, and then, with r²SCAN, the best at each charge that the defect held. A relaxation stops, often at its first step in the second functional, once it is predicted to gain under 4 meV more in the first or 8 meV in the second (16 after its first step), and that gain is counted. One that runs out of steps may have up to 50 meV left. The size correction (after Kumagai and Oba) uses a static permittivity of 11.6. Of the structures in PBEsol, 28 began from random places, at charges of +1, 0 and −1, and ten of these came to no usable end. Where PBEsol left other forms near the best there, the lowest few were relaxed in r²SCAN too. Last, two in PBEsol began from the best structure of a nearby charge. That stage, with its finds carried to nearby charges, lowered the first supercell's own state by 2.28 eV at −1.", "Only its likeliest places and some random ones were calculated, so a lower one may have been missed.", "A guest that takes a host atom's site, and leaves that atom between the others, can count as this defect too, but the search often misses such forms. The values aren't compared with those of the two as separate defects, which may cost less.", "Only the nearest neighbours are listed, so longer bonds may be left out.", "Every value leaves out spin–orbit coupling, which in r²SCAN hardly changes the host's gap.", "The host was relaxed with its symmetry kept. On a coarser k-mesh that both codes took, VASP's gap with the supercell's PAW files differs from our DFT code's in HSE06 by −0.108 eV (−1.5%), and in DD-RSH-CAM by −0.195 eV (−2.2%). The conduction-band bottom is set by our DFT code's gap, so depths below it from VASP's cells would change by as much against VASP's own.", "DD-RSH-CAM's share of exact exchange comes from the electronic permittivity in r²SCAN, and wasn't made self-consistent. Fitted to the screening in the random-phase approximation on r²SCAN's bands, its inverse range is 1.49 Å⁻¹.", "The search can still miss a lower structure. In 91 settled defects of a random sample, twelve further random starting structures at each charge that they held lowered the least energy at some Fermi level by over 0.1 eV in 11, in r²SCAN's first supercell. The median of those falls was 0.4 eV (17% of the gap), and the largest 1.9 eV. Counting unstable charges too, 27 of 424 states fell by over 0.1 eV. This record's values include no such further random structures.", "To scale any error here, 0.1 eV is 1.4% of this crystal's gap in HSE06. The tests and other runs of ours that the methods' notes cite mostly used earlier builds of the programs."], "on r²SCAN": ["Aligned by the mean electrostatic potential, HSE06's valence-band top lies 0.82 eV below r²SCAN's, and its conduction-band bottom 0.48 eV above r²SCAN's, whose gap is 5.95 eV with the supercell's settings. Unless it is said below, a deep level stays put while those edges move, so its depth changes by that edge's shift.", "With r²SCAN, VASP also relaxed the states that are stable or nearly so in a larger supercell, of 252 atoms whose images lie 14.5 Å apart, and corrected them likewise. That changed their energies by −0.03 eV at +1, −0.02 eV at 0 and +0.05 eV at −1. The results include those changes, while the structures are the first cell's. Any other charge takes the change of the nearest one that was repeated. Counting from the valence-band top, the first cell alone gave (+1/−1) at 5.74 eV. Not all of that is settled.", "At a charge of +1, it has 6 O at 2.00 to 2.26 Å. At a charge of −1, it has 4 O at 1.99 to 2.24 Å, and one Si atom has moved 1.2 Å away from it.", "From its element at 0 K, whatever else that would form, it costs 0.84 eV less.", "At a charge of −1 the defect has more electrons than its kind usually holds. The extra electrons may be trapped on the host's atoms beside it, and no run shows whether they would be lower if trapped far away. The search stops at a charge of −1, though the defect may have room for more electrons. So a level may be missing, and the formation energy too high where the Fermi level is high.", "A charge more negative than 0 would be unusual for this defect, and isn't counted. Whether a charge more negative than +1 is stable isn't known, since that turns on an energy that this method can't give.", "These numbers aren't settled, and are only for information. With the Fermi level at the valence-band top, the formation energy came out at 5.03 eV at a charge of 0 and 10.24 eV at −1. Counted from the valence-band top, the runs put the level (+1/−1) at 5.77 eV.", "O₂ is taken as no richer than at 1000 K and 1 bar, and all else is at 0 K. With the Fermi level less than 1.30 eV above the valence-band top its energy is below zero, so it would form until it had pushed the Fermi level back.", "HSE06 often makes so wide a gap too narrow, by a few tenths of an eV or, in the widest, by over 2 eV, so levels may lie further from one edge or both than is given, and one just inside the true gap may be missed. The edges' error also passes into the formation energies of charged states, and of those with a shallow or localised carrier.", "The chemical potentials rest on energies at 0 K in r²SCAN, by our DFT code, of the elements, the host and any competing phases, each relaxed within its symmetry and searched for lower magnetic states in small cells. Those phases were picked from lists of known and predicted crystals by earlier calculations and learned potentials' estimates, so one may have been missed. Unmeasured cells that seem to be only the host with a little of the guest weren't counted.", "Between the charges +1 and −1 this Na's Bader charge changes by only 0.01 e, so the carriers that make that difference probably lie mostly on the host's atoms."], "on HSE06": ["Our DFT code then relaxed the perfect cell and three of the defect's structures in HSE06, on the same lattice. The perfect cell's atoms moved by up to 0.01 Å, which gained 0.07 eV, and the defect's structures were given the same moves beforehand. The valence-band top and the gap of 7.24 eV are HSE06's by our DFT code for the crystal's own cell, whose atoms were relaxed likewise, but on a k-mesh and with its symmetry kept. That hardly changed the gap.", "The study in r²SCAN has these doubts. A charge more negative than 0 would be unusual for this defect, and isn't counted. Whether a charge more negative than +1 is stable isn't known, since that turns on an energy that this method can't give. The hybrid started only from its structures, so a level beside a charge of −1 isn't settled here either.", "At each structure's end our DFT code searched for a lower electronic state, with the net spin free. The atoms were held in that search, so it can miss a state that is lower only once they have moved. For the states that count it found none more than 0.03 eV lower.", "With r²SCAN, VASP also relaxed the states that are stable or nearly so in a larger supercell, of 252 atoms whose images lie 14.5 Å apart, and corrected them likewise. That changed their energies by −0.03 eV at +1, −0.02 eV at 0 and +0.05 eV at −1. HSE06 wasn't run in that cell, and its energies at those charges are given the same changes. Any other charge takes the change of the nearest one that was repeated.", "As the Fermi level rises through the gap, the defect's charge seems to go from +1 to −1. (+1/−1) isn't settled, and came out 5.84 eV above the valence-band top and 1.40 eV below the conduction-band bottom. It takes more than one electron at once (negative U), and there the charge 0 lies 0.68 eV higher.", "Counting from the valence-band top, the study from r²SCAN's energies, in the same gap, has (+1/−1) at 5.77 eV. Not all of that study's levels are settled.", "At a charge of +1, it has 6 O at 2.00 to 2.26 Å. At a charge of −1, it has 4 O at 1.99 to 2.25 Å, and one Si atom has moved 1.2 Å away from it.", "The defect's own relaxation in HSE06 gained 0.01 eV at +1, 0.02 eV at 0 and 0.02 eV at −1.", "At a charge of −1 the defect has more electrons than its kind usually holds. The extra electrons may be trapped on the host's atoms beside it, and no run shows whether they would be lower if trapped far away. The search stops at a charge of −1, though the defect may have room for more electrons. So a level may be missing where the Fermi level is high.", "HSE06 often makes so wide a gap too narrow, by a few tenths of an eV or, in the widest, by over 2 eV, so levels may lie further from one edge or both than is given, and one just inside the true gap may be missed."], "on DD-RSH-CAM": ["Our DFT code then relaxed the perfect cell and three of the defect's structures in DD-RSH-CAM, on the same lattice. The perfect cell's atoms moved by up to 0.01 Å, which gained 0.30 eV, and the defect's structures were given the same moves beforehand. The valence-band top and the gap of 8.89 eV are DD-RSH-CAM's by our DFT code for the crystal's own cell, whose atoms were relaxed likewise, but on a k-mesh and with its symmetry kept. That narrowed the gap by 0.03 eV. DD-RSH-CAM's share of exact exchange falls from 100% at short range to 27% at long range, which is the inverse of the crystal's electronic permittivity, and is half way between at 0.3 Å. Where a band edge is made of d levels whose shell isn't full, DD-RSH-CAM's gap can be far too wide: by 1 to 3 eV in the monoxides from MnO to NiO (Liu et al., 2020, J. Phys.: Condens. Matter 32, 015502). In our tests it is 0.7 eV too wide in TiO₂, whose shell is empty, and in LiCoO₂, whose cobalt has no moment, it is 6.5 eV where HSE06 gives 4.2.", "The study in r²SCAN has these doubts. A charge more negative than 0 would be unusual for this defect, and isn't counted. Whether a charge more negative than +1 is stable isn't known, since that turns on an energy that this method can't give. The hybrid started only from its structures, so a level beside a charge of −1 isn't settled here either.", "At each structure's end our DFT code searched for a lower electronic state, with the net spin free. The atoms were held in that search, so it can miss a state that is lower only once they have moved. For the states that count it found none more than 0.03 eV lower.", "With r²SCAN, VASP also relaxed the states that are stable or nearly so in a larger supercell, of 252 atoms whose images lie 14.5 Å apart, and corrected them likewise. That changed their energies by −0.03 eV at +1, −0.02 eV at 0 and +0.05 eV at −1. DD-RSH-CAM wasn't run in that cell, and its energies at those charges are given the same changes. Any other charge takes the change of the nearest one that was repeated.", "As the Fermi level rises through the gap, the defect's charge seems to go from +1 to −1. (+1/−1) isn't settled, and came out 7.03 eV above the valence-band top and 1.86 eV below the conduction-band bottom. It takes more than one electron at once (negative U), and there the charge 0 lies 0.45 eV higher.", "Counting from the valence-band top, the study from r²SCAN's energies, in HSE06's gap of 7.2 eV, has (+1/−1) at 5.77 eV. That puts (+1/−1) 1.47 eV below HSE06's conduction-band bottom. Not all of that study's levels are settled.", "At a charge of +1, it has 6 O at 1.98 to 2.26 Å. At a charge of −1, it has 4 O at 1.98 to 2.24 Å, and one Si atom has moved 1.2 Å away from it.", "The defect's own relaxation in DD-RSH-CAM gained 0.02 eV at +1, 0.22 eV at 0 and 0.03 eV at −1.", "The following capture's numbers are only for information, and aren't settled, since one of its two states isn't counted as stable. At a charge of −1 the defect can capture a hole from the valence-band top, which frees 6.59 eV. The atoms then move, by 8.4 amu^½ Å in mass-weighted distance, and give 2.58 eV to phonons, so the emission peaks at 4.01 eV. Of that relaxation, 0.27 eV is the correction for the cell's size, mostly for the ions' polarisation beyond it. The motion and its forces are only those within the cell. Any error in DD-RSH-CAM's gap passes into these energies. So this capture's relaxation probably includes a step from one well to another, which one pair of parabolas doesn't describe, and no phonon energy, Huang–Rhys factor, barrier or width is given. This capture is at the level (0/−1), 6.59 eV above the valence-band top and 2.31 eV below the conduction-band bottom. That isn't among the levels above, since the state at a charge of 0 misses being stable by 0.45 eV where it comes nearest. In that state, with one unpaired electron and 71% of the atoms' spin on one Hf, it has 6 O at 2.00 to 2.32 Å.", "At a charge of −1 the defect has more electrons than its kind usually holds. The extra electrons may be trapped on the host's atoms beside it, and no run shows whether they would be lower if trapped far away. The search stops at a charge of −1, though the defect may have room for more electrons. So a level may be missing where the Fermi level is high."]}, "run_times": ["HSE06 single point, with a search for lower states, in our DFT code (96 atoms): 826 s on 8 vCPUs (Intel Xeon).", "HSE06 relaxation, with a search for lower states, in our DFT code, 4 runs (96 to 97 atoms): 402 to 3,357 s each on 8 vCPUs (Intel Xeon).", "HSE06 band edges of the host in our DFT code (12 atoms): 18 s on 16 vCPUs (AMD EPYC).", "HSE06 relaxation of the host's own cell in our DFT code (12 atoms): 39 s on 8 vCPUs (AMD EPYC).", "HSE06 band edges of the host in our DFT code (12 atoms): 88 s on 8 vCPUs (Intel Xeon).", "DD-RSH-CAM single point, with a search for lower states, in our DFT code, 2 runs (96 to 97 atoms): 1,078 to 2,732 s each on 8 vCPUs (Intel Xeon).", "DD-RSH-CAM relaxation, with a search for lower states, in our DFT code, 5 runs (96 to 97 atoms): 1,445 to 7,493 s each on 8 vCPUs (AMD EPYC, Intel Xeon).", "DD-RSH-CAM band edges of the host in our DFT code (12 atoms): 33 s on 16 vCPUs (AMD EPYC).", "DD-RSH-CAM relaxation of the host's own cell in our DFT code (12 atoms): 637 s on 8 vCPUs (Intel Xeon).", "DD-RSH-CAM band edges of the host in our DFT code (12 atoms): 148 s on 8 vCPUs (Intel Xeon).", "HSE06 single point of a reference in our DFT code (1 atoms): 18 s on 8 vCPUs (AMD EPYC).", "r²SCAN single point, with a search for lower states, in our DFT code, 3 runs (96 to 97 atoms): 80 to 402 s each on 8 vCPUs (AMD EPYC, Intel Xeon).", "r²SCAN single point of a reference in our DFT code (1 atoms): 4 s on 8 vCPUs (AMD EPYC).", "G₀W₀ of the host in our DFT code (12 atoms): 10 s on 16 vCPUs (AMD EPYC).", "G₀W₀ of a doped supercell in our DFT code, 2 runs (97 atoms): 118 to 151 s each on 16 vCPUs (AMD EPYC, Intel Xeon)."]}